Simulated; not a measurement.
{"formula": "ScHfSb", "space_group": "I4/mmm", "property": "electric field gradients and quadrupole couplings", "method": {"name": "r²SCAN", "program": "dft", "known_error": "In our tests on 74 crystals, 83 quadrupole couplings of various elements lay typically 10% from the measured ones, and within 25% four times in five, though small ones can be far off."}, "notes": ["The gradients are for atoms at rest. Vzz is the tensor's principal value of largest size. A coupling is the size of eQVzz/h, for the isotope's tabulated quadrupole moment Q (Stone, IAEA, INDC(NDS)-0833, 2021).", "Spin–orbit coupling is left out, which can move the gradients at and beside Hf and Sb. In our tests it moved some heavy elements' by next to nothing, and Bi's in Bi₂Se₃ by over half."], "caution": "Some of these results are doubtful; see the notes after them.", "structure": {"cell": {"a": 4.153, "c": 15.791}, "sites": [["Sc", "4e", 0, 0, 0.1734], ["Hf", "4c", 0, 0.5, 0], ["Sb", "4e", 0, 0, 0.3603]], "relaxed_in": "r²SCAN", "starting_structure": "a calculated one from the Alexandria database"}, "values": {"sites": {"Sc": {"Vzz_1e21_V_per_m2": -3.11, "asymmetry": 0.0, "isotope": "45Sc", "quadrupole_coupling_size_MHz": 16.5, "highest_NQR_line_MHz": 3.54}, "Hf": {"Vzz_1e21_V_per_m2": -11.0, "asymmetry": 0.08, "isotope": "177Hf", "quadrupole_coupling_size_MHz": 894, "highest_NQR_line_MHz": 191}, "Sb": {"Vzz_1e21_V_per_m2": -0.18, "asymmetry": 0.0, "Vzz_axis": "along c (towards a neighbouring Sc)", "isotope": "121Sb", "quadrupole_coupling_size_MHz": 2.33, "highest_NQR_line_MHz": 0.7}}}, "ground_state": {"method": "r²SCAN", "program": "dft", "energy_above_hull_meV_per_atom": 33, "magnetic_order": "none"}, "notes_on_the_results": {"notes": ["At Sb, a coarser mesh of k-points changes the gradient by 8%.", "By Löwdin's projections, Sb's p orbital along the axis of Vzz holds 1.32 electrons, and the two across it 1.30 each on average. These counts move charge from anions to cations, so they compare only between sites with like neighbours, and to about 0.03 electron. In our tests an imbalance of under 0.2 electron followed the gradient poorly.", "At Sc and Hf, a coarser mesh of k-points may change the gradient by up to a quarter, or by 0.04 × 10²¹ V/m² where it is small.", "The remaining notes are on the crystal's structure and ground state.", "Another structure of this formula, one from Alexandria in space group P4/nmm, lies 15 meV per atom below the crystal."]}, "run_times": {"this_property": ["r²SCAN single point with electric field gradients (6 atoms, 3,087 k-points): 7 s on 16 vCPUs (AMD EPYC).", "r²SCAN single point with electric field gradients (6 atoms, 1,600 k-points): 22 s on 4 vCPUs (AMD EPYC).", "r²SCAN single point (6 atoms, 800 k-points): 12 s on 4 vCPUs (AMD EPYC).", "Together these used 4.1 vCPU-minutes."]}}